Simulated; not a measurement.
{"formula": "Pd3HgH", "space_group": "Pm-3m", "property": "Bader charges", "method": {"name": "r²SCAN, with Bader's analysis of the density", "program": "our DFT code", "known_error": "In our tests on over 100 crystals, our DFT code's and VASP's mean charges of an element differed by 0.01 e in the median, and by about 0.3 e at most, in perchlorates, where our DFT code's match a calculation with all the electrons."}, "notes": ["A Bader charge is not an oxidation state: in a salt it's usually smaller, and in an alloy it also counts how the atoms share the space.", "Our own script averages the atoms' charges, and gives any maximum of the density on a bond between two like atoms of a non-metal or metalloid to those atoms.", "Electrons between the atoms, as in an electride, count as an atom's unless the density has a maximum there.", "The values leave out spin–orbit coupling."], "structure": {"cell": {"a": 4.058}, "sites": [["Pd", "3c", 0, 0.5, 0.5], ["Hg", "1a", 0, 0, 0], ["H", "1b", 0.5, 0.5, 0.5]], "relaxed_in": "r²SCAN", "starting_structure": "a calculated one, made by putting other elements into a structure from the Materials Project or the Crystallography Open Database and relaxing it with the learned potential PET-OMat"}, "values": {"mean_charges_e": {"Pd": -0.01, "Hg": 0.15, "H": -0.1}, "mean_basin_volumes_Å3": {"Pd": 15.4, "Hg": 17.8, "H": 3.0}}, "ground_state": {"method": "r²SCAN", "program": "our DFT code", "energy_above_hull_meV_per_atom": 0, "magnetic_order": "none"}, "run_times": {"this_property": ["Our DFT code, r²SCAN single point with Bader charges (5 atoms, 1,372 k-points): 3 s on 4 vCPUs (AMD EPYC)."]}}